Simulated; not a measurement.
{"formula": "YMg2Au4Al", "space_group": "R-3m", "property": "electric field gradients and quadrupole couplings", "method": {"name": "r²SCAN", "program": "dft", "known_error": "In our tests on 74 crystals, 83 quadrupole couplings of various elements lay typically 10% from the measured ones, and within 25% four times in five, though small ones can be far off."}, "notes": ["The gradients are for atoms at rest. Vzz is the tensor's principal value of largest size. A coupling is the size of eQVzz/h, for the isotope's tabulated quadrupole moment Q (Stone, IAEA, INDC(NDS)-0833, 2021). A site's number counts its element's sites in the structure's order. The gradients are calculated with harder PAW data than usual, which can change the gradients at elements other than Au by about a tenth.", "Spin–orbit coupling is left out, which can move the gradients at and beside Au. In our tests it moved some heavy elements' by next to nothing, and Bi's in Bi₂Se₃ by over half."], "caution": "Some of these results are doubtful; see the notes after them.", "structure": {"cell": {"a": 4.533, "c": 25.45}, "sites": [["Y", "3a", 0, 0, 0], ["Mg", "6c", 0, 0, 0.2422], ["Au", "6c", 0, 0, 0.1308], ["Au", "6c", 0, 0, 0.3945], ["Al", "3b", 0, 0, 0.5]], "relaxed_in": "r²SCAN", "starting_structure": "a calculated one from the Alexandria database"}, "values": {"sites": {"Y": {"Vzz_1e21_V_per_m2": -0.45, "asymmetry": 0.0}, "Mg": {"Vzz_1e21_V_per_m2": 0.96, "asymmetry": 0.0, "isotope": "25Mg", "quadrupole_coupling_size_MHz": 4.6, "highest_NQR_line_MHz": 1.38}, "Al": {"Vzz_1e21_V_per_m2": 0.21, "asymmetry": 0.0, "isotope": "27Al", "quadrupole_coupling_size_MHz": 0.736, "highest_NQR_line_MHz": 0.221}}}, "ground_state": {"method": "r²SCAN", "program": "dft", "energy_above_hull_meV_per_atom": 75, "magnetic_order": "none"}, "notes_on_the_results": {"notes": ["At Au1, a coarser mesh of k-points changes the gradient by 17%.", "By Löwdin's projections, Au1's d orbitals hold 9.72 electrons, and dxy + dx²−y² − (dxz + dyz)/2 − dz² is −0.02, with z along the axis of Vzz; Au2's d orbitals hold 9.69 electrons, and dxy + dx²−y² − (dxz + dyz)/2 − dz² is +0.04, with z along the axis of Vzz. These counts move charge from anions to cations, so they compare only between sites with like neighbours, and to about 0.03 electron. A positive imbalance makes Vzz more positive, but uneven p orbitals, which aren't counted, often outweigh it.", "At Y, Mg and Al, a coarser mesh of k-points may change the gradient by up to a quarter, or by 0.04 × 10²¹ V/m² where it is small."]}, "run_times": {"this_property": ["r²SCAN single point with electric field gradients, 2 runs (8 atoms, 800 eV cutoff): 17 s (1,372 k-points) and 34 s (2,916 k-points) on 16 vCPUs (AMD EPYC).", "r²SCAN single point (8 atoms, 722 k-points): 21 s on 4 vCPUs (AMD EPYC).", "Together these used 15 vCPU-minutes."]}}